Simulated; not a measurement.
{"formula": "Sr2VF7", "space_group": "P2_1/c", "property": "refractive index and optical absorption", "method": {"name": "r²SCAN+U by independent particles, moved to HSE06's gap, without excitons, local fields, phonons or spin–orbit coupling", "program": "dft", "known_error": "We have no test on magnets, and in our tests on 54 other crystals with direct gaps over 1.2 eV, it missed the refractive index measured below the gap by 3% on average."}, "notes": ["In a magnet one shift for all transitions is crude, and those within an ion's own shell, which colour many such crystals, are missing.", "The onsets share the error of HSE06's gap. In our tests on 44 magnetic insulators of 3d metals, HSE06 missed the measured gap, mostly an edge of absorption, by 0.7 eV on average, and was usually too wide.", "The remaining notes are on the crystal's structure and ground state.", "In our tests on five chlorides and bromides, the gap in r²SCAN with a U was up to 1.5 eV too narrow. We have tested no fluoride, whose gap may be several eV too narrow.", "r²SCAN+U can choose the wrong magnetic order, or give one to a crystal that really has none."], "caution": "Some of these results are doubtful; see the notes after them.", "values": {"refractive_index_at_long_wavelengths": 1.53, "electronic_permittivity": 2.35, "refractive_index_at_589_nm": 1.54, "refractive_index_at_589_nm_by_polarisation": {"at 38° from c": 1.54, "along b": 1.54, "at 38° from a": 1.55}, "birefringence_at_long_wavelengths": 0.01, "birefringence_at_589_nm": 0.011, "abbe_number": 83, "onset_of_direct_absorption_at_1_per_μm_eV": 7.35, "onset_above_band_gap_eV": 2.91, "onset_of_direct_absorption_at_10_per_μm_eV": 8.2, "direct_absorption_at_589_nm_per_μm": 0, "efficiency_of_an_ideal_solar_cell_0.5_μm_thick_by_direct_absorption_percent": 0.0}, "structure": {"cell": {"a": 5.375, "b": 12.08, "c": 8.149, "beta": 90.5}, "sites": [["Sr", "4e", 0.2368, 0.0609, 0.3206], ["Sr", "4e", 0.2353, 0.7187, 0.4499], ["V", "4e", 0.2815, 0.126, 0.7807], ["F", "4e", 0.0215, 0.1056, 0.594], ["F", "4e", 0.0223, 0.248, 0.3009], ["F", "4e", 0.1935, 0.1311, 0.0174], ["F", "4e", 0.2071, 0.5363, 0.2831], ["F", "4e", 0.4002, 0.5739, 0.6274], ["F", "4e", 0.4854, 0.2328, 0.2928], ["F", "4e", 0.4877, 0.1062, 0.5765]], "relaxed_in": "r²SCAN+U (U = 1 eV on V)", "starting_structure": "a guess, made by putting other elements into another crystal's structure, and relaxing or resizing it with learned potentials"}, "ground_state": {"method": "r²SCAN+U", "program": "dft", "energy_above_hull_meV_per_atom": 0, "magnetic_order": "ferromagnetic", "kind_of_order_is_decided_in_this_method": false}, "notes_on_the_results": {"notes": ["Every transition is moved up by 1.79 eV, which makes the least direct gap 4.48 eV, as in HSE06. The band gap in HSE06 is 4.44 eV, and without phonons nothing is absorbed between the two.", "The transition across r²SCAN+U's least direct gap, at Γ, is forbidden or nearly so: its Kane energy 2|p|²/m is under 0.01 eV. No transition at that point up to 3.0 eV higher has a mean Kane energy of 1 eV.", "Direct absorption that is under 1 per μm, but can still matter in a thick piece, begins at the least direct gap of 4.48 eV.", "Some polarisation reaches 1 per μm at 5.31 eV, but from 5.89 to 7.31 eV none does, and only at 7.56 eV do they all. The first polarisation lies at 31° from a and the last at 22° from c, 82° apart. In between, the strongest absorption falls back to 0.00 per μm, at 6.23 eV.", "Up to 11 eV, the mean ε₂, smoothed by 0.1 eV, has peaks of 2.0 at 9.6 eV and 2.1 at 10.4 eV.", "A weaker band lies below the main absorption, and the onset at 1 per μm may be either's.", "The remaining notes are on the crystal's structure and ground state.", "The magnetic order is undecided, since the lowest states are too close to rank with confidence.", "The gap depends on the order: in r²SCAN+U and on the same k-points, another state, with opposed spins and no net moment, has a gap that is 0.08 eV wider."]}, "run_times": {"this_property": ["HSE06 single point with band energies (40 atoms, 16 k-points, bands at 5 k-points, spin-polarised): 81 s on 32 vCPUs (AMD EPYC).", "r²SCAN+U single point with independent-particle optics (40 atoms, 84 k-points, 343 bands, k·p interpolation between the k-points, spin-polarised): 5.2 min on 16 vCPUs (AMD EPYC).", "r²SCAN+U single point with independent-particle optics (40 atoms, 84 k-points, 1 k-point for the optics, 122 empty bands, spin-polarised): 3.3 min on 16 vCPUs (AMD EPYC).", "Together these used 3.0 vCPU-hours."]}}